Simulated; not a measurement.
{"material": "amorphous SiO₂/largely crystalline HfO₂ with an oxide layer of 50% Lu and 50% Nb", "family": "dipole layers between amorphous silica and largely crystalline hafnia", "design": {"dopant": "Nb", "codopant": "Lu", "share": 50}, "added_cations_1e14_per_cm2": {"Lu": 3.63, "Nb": 3.63}, "method": "Learned potentials made this structure. NEP89 quenched the two films, and PET-MAD relaxed them, and then, with every mass set to 25 u, melted the middle of the stack at 5000 K, held it at 3200 K for 4.5 ps, cooled it to 1400 K in 9 ps and then to 100 K, and relaxed it. r²SCAN at 500 eV (PAW, Γ point, dipole correction) then relaxed it for up to 12 steps, towards 0.12 eV/Å. Atoms tagged 0 stayed where the potentials put them, and those tagged 2 moved as one body. The undoped stacks' and crystalline oxides' values were calculated beforehand in the DFT code, with the same PAW files. A threshold shift is the vacuum step of a blank, which is the same stack with a layer of HfO₂, less this stack's.", "check_against_measurements": "This method missed its check: for six elements, differences between mean shifts were 0.32 V off, where 0.25 was allowed and predicting no change gives 0.44. That supports a large change's direction, and not its size. The other quantities are unchecked. No measured shift was compared for Lu. No measured shift was compared for Nb.", "limits": "There is no silicon channel, gate metal or fixed charge, and the layer was put at the interface by hand. The potentials have no explicit long-range electrostatics. PET-MAD's energies favour large dipoles more than r²SCAN's do, so it probably exaggerates differences between layers. The slab's free faces can set its gap. The melt's height is fixed by an assumed volume for each oxide, which the added thickness mostly repeats.", "note": "This is one small glass. Its step scatters from glass to glass by 0.6 to 1.2 V, depending on the layer, so only the mean of many is a prediction. A state's shares are as the DFT code divides it among the atoms, and another division would give other shares.", "zero_of_the_shifts": "The blank only adds HfO₂ to HfO₂, which should shift nothing, yet its vacuum step lies 0.26 ± 0.05 V from that of the stack with no layer, for an unknown cause. So the zero of these shifts is unsure by about that much, and those from the blank were mostly more negative than the measured ones.", "threshold_shift_of_all_cells_V": {"mean": 0.104, "standard_error": 0.074, "cells": 128, "mean_from_the_stack_with_no_layer": 0.369}, "r2SCAN": {"vacuum_step_hafnia_less_silica_eV": -1.526, "slab_gap_eV": 3.564, "highest_filled_state_shares": {"Si": 0.02, "O": 0.91, "Hf": 0.01, "Lu": 0.06, "Nb": 0.01}, "lowest_empty_state_shares": {"Si": 0.01, "O": 0.33, "Hf": 0.04, "Lu": 0.01, "Nb": 0.61}, "threshold_shift_V": -0.258, "largest_force_left_eV_per_angstrom": 0.102, "dopants": {"Lu": {"effective_coordination_number": 5.62, "oxygen_bond_angstrom": 2.218, "share_of_its_oxygens_on_Si": 0.23, "share_of_its_oxygens_on_Hf": 0.59}, "Nb": {"effective_coordination_number": 5.01, "oxygen_bond_angstrom": 1.939, "share_of_its_oxygens_on_Si": 0.29, "share_of_its_oxygens_on_Hf": 0.52}}, "Si_O_Si_bridges": 44, "oxygens_on_one_Si": 8, "O_O_bonds": 0}, "structure_from_the_learned_potentials": {"cell_angstrom": [10.5, 10.5, 29.0], "elements": "Si Si Si O O Si O Si O O O O O Si O Si O Si O O O Si O O Si O O O O O Si Si Si O Si Si O Si O O O O Si O Si O O O O O Si Si O O O Si Si O O O Si O O Si O O O O O O O O O O Hf O Hf Hf Hf O O Hf O O O O O O Hf Hf O Hf Hf O O Hf Hf O O Hf Hf Hf O O O Hf O Hf O Hf Hf O O O O O Hf O O Hf O O O O O O O O O O Hf O O O O O Hf O O Hf O O O Hf Lu O Lu O O O Nb O O Nb O Nb O O O O O O O Nb O O Lu Lu", "tags": "011111111000010101011101111100100011001111100111110000000001000010010111211122221121122112212122121221212111221211121122111121211211222121222221111111111111111111111111", "positions_angstrom": [[6.223, 4.49, 6.376], [6.143, 4.334, 9.437], [8.378, 2.558, 10.286], [4.288, 3.204, 12.066], [8.64, 7.293, 12.523], [1.407, 5.717, 10.433], [1.083, 4.913, 9.073], [9.551, 7.284, 11.234], [0.014, 5.969, 11.226], [4.187, 0.811, 5.726], [7.568, 8.087, 5.828], [6.368, 3.982, 7.904], [7.666, 4.291, 5.629], [5.628, 7.234, 12.541], [9.73, 7.758, 7.309], [4.62, 1.66, 11.782], [4.166, 2.169, 7.92], [7.463, 0.63, 12.089], [9.373, 4.705, 7.563], [8.553, 1.775, 11.696], [3.552, 0.745, 12.622], [2.158, 10.367, 12.359], [4.89, 8.663, 6.181], [9.769, 8.099, 14.799], [7.367, 10.216, 14.972], [6.939, 5.674, 9.64], [8.602, 7.407, 9.94], [7.187, 10.308, 10.698], [3.679, 10.112, 8.019], [10.27, 10.38, 7.036], [7.499, 0.143, 9.114], [9.988, 9.17, 8.05], [6.169, 7.696, 6.637], [6.127, 0.39, 8.201], [7.006, 7.253, 9.698], [4.024, 4.676, 11.44], [9.416, 6.224, 5.279], [9.2, 7.764, 5.774], [9.621, 3.505, 9.932], [2.419, 4.886, 11.377], [2.394, 9.279, 13.589], [0.084, 8.545, 11.126], [1.409, 8.633, 10.173], [8.571, 9.499, 8.727], [10.389, 3.931, 8.575], [6.203, 7.669, 11.055], [8.322, 1.528, 9.041], [6.904, 3.245, 10.37], [2.092, 7.162, 10.105], [7.971, 10.33, 13.431], [9.216, 4.729, 5.933], [3.746, 9.859, 6.399], [6.428, 7.874, 8.26], [5.076, 3.48, 5.771], [2.205, 9.547, 5.859], [0.645, 10.102, 5.703], [0.906, 2.618, 6.034], [0.977, 9.071, 8.67], [0.717, 1.18, 5.231], [4.618, 4.553, 9.922], [3.995, 2.358, 6.3], [5.842, 6.102, 6.338], [2.51, 2.918, 5.908], [4.596, 0.791, 8.682], [4.509, 1.133, 10.25], [0.59, 2.769, 7.654], [10.373, 3.712, 5.357], [2.352, 9.738, 10.872], [10.183, 8.895, 5.008], [6.523, 6.809, 13.87], [6.049, 1.329, 12.433], [4.698, 5.902, 12.25], [9.698, 4.52, 22.17], [6.07, 0.441, 18.337], [7.886, 4.662, 17.695], [0.772, 0.483, 12.773], [0.949, 0.384, 22.463], [6.198, 8.293, 23.56], [2.694, 3.046, 23.562], [6.198, 9.767, 22.171], [2.69, 0.415, 18.289], [9.864, 1.748, 19.91], [6.197, 1.794, 21.977], [2.655, 5.395, 18.855], [4.479, 8.37, 20.195], [4.446, 1.75, 23.935], [0.947, 1.755, 23.935], [6.388, 3.375, 18.466], [6.108, 1.842, 19.772], [9.697, 3.048, 23.562], [2.699, 9.77, 22.176], [9.579, 7.224, 19.807], [6.194, 3.045, 23.562], [7.907, 5.933, 20.353], [0.948, 7.003, 23.936], [9.7, 8.297, 23.564], [4.44, 9.684, 18.7], [2.698, 1.797, 21.977], [4.412, 0.576, 20.286], [4.447, 0.383, 22.462], [4.445, 5.631, 22.455], [2.298, 2.192, 16.166], [6.2, 7.043, 21.973], [4.592, 5.829, 20.271], [7.943, 1.75, 23.933], [1.0, 9.513, 18.341], [0.549, 3.425, 16.763], [2.748, 1.908, 19.729], [7.948, 7.0, 23.929], [0.947, 5.636, 22.459], [6.27, 7.184, 19.852], [0.943, 4.197, 23.989], [7.965, 1.034, 20.277], [0.467, 1.187, 15.729], [4.391, 3.098, 20.036], [4.446, 4.191, 23.983], [0.796, 4.704, 18.503], [0.767, 5.848, 20.313], [9.703, 1.799, 21.978], [2.698, 8.295, 23.562], [2.875, 8.27, 18.245], [8.319, 0.572, 16.008], [4.914, 8.603, 13.069], [0.995, 8.307, 19.956], [7.946, 4.192, 23.984], [5.947, 8.377, 18.051], [9.7, 9.769, 22.175], [3.239, 0.609, 15.407], [6.231, 5.841, 18.195], [6.196, 4.517, 22.17], [2.712, 7.104, 19.932], [7.876, 8.455, 19.847], [4.449, 6.998, 23.929], [2.696, 7.046, 21.975], [9.708, 7.049, 21.976], [1.031, 3.045, 19.7], [7.946, 5.632, 22.458], [9.166, 3.069, 18.505], [2.694, 4.519, 22.173], [7.947, 0.381, 22.462], [4.45, 9.44, 23.987], [7.946, 9.441, 23.988], [0.95, 9.445, 23.992], [4.518, 4.573, 18.571], [0.496, 9.822, 14.59], [2.274, 6.68, 14.581], [1.065, 4.961, 14.927], [1.233, 5.983, 16.835], [3.185, 3.019, 17.821], [7.35, 8.786, 15.75], [8.576, 6.786, 14.408], [1.423, 8.918, 16.381], [9.883, 0.616, 18.172], [2.564, 7.238, 16.268], [0.975, 0.541, 20.288], [4.192, 9.813, 14.443], [5.832, 0.208, 14.883], [2.46, 3.448, 14.786], [9.75, 8.489, 18.135], [9.524, 5.7, 18.359], [9.63, 5.322, 14.204], [4.058, 6.038, 16.776], [4.22, 8.512, 15.775], [9.52, 2.059, 16.73], [8.31, 3.32, 16.163], [7.771, 6.008, 16.116], [7.871, 9.568, 17.927], [5.903, 7.089, 16.266]]}, "structure_after_r2SCAN": {"cell_angstrom": [10.5, 10.5, 29.0], "elements": "Si Si Si O O Si O Si O O O O O Si O Si O Si O O O Si O O Si O O O O O Si Si Si O Si Si O Si O O O O Si O Si O O O O O Si Si O O O Si Si O O O Si O O Si O O O O O O O O O O Hf O Hf Hf Hf O O Hf O O O O O O Hf Hf O Hf Hf O O Hf Hf O O Hf Hf Hf O O O Hf O Hf O Hf Hf O O O O O Hf O O Hf O O O O O O O O O O Hf O O O O O Hf O O Hf O O O Hf Lu O Lu O O O Nb O O Nb O Nb O O O O O O O Nb O O Lu Lu", "tags": "011111111000010101011101111100100011001111100111110000000001000010010111211122221121122112212122121221212111221211121122111121211211222121222221111111111111111111111111", "positions_angstrom": [[6.223, 4.49, 6.376], [6.117, 4.311, 9.434], [8.373, 2.557, 10.281], [4.247, 3.19, 12.063], [8.549, 7.256, 12.445], [1.384, 5.712, 10.416], [1.079, 4.926, 9.045], [9.512, 7.254, 11.197], [-0.009, 5.951, 11.206], [4.187, 0.811, 5.726], [7.568, 8.087, 5.828], [6.368, 3.982, 7.904], [7.666, 4.291, 5.629], [5.533, 7.23, 12.449], [9.73, 7.758, 7.309], [4.578, 1.647, 11.776], [4.166, 2.169, 7.92], [7.422, 0.632, 12.059], [9.373, 4.705, 7.563], [8.525, 1.773, 11.698], [3.485, 0.733, 12.59], [2.074, 10.4, 12.28], [4.89, 8.663, 6.181], [9.613, 8.008, 14.728], [7.194, 10.153, 14.889], [6.871, 5.664, 9.689], [8.592, 7.366, 9.883], [7.17, 10.309, 10.674], [3.679, 10.112, 8.019], [10.27, 10.38, 7.036], [7.5, 0.148, 9.098], [9.988, 9.17, 8.05], [6.169, 7.696, 6.637], [6.127, 0.39, 8.201], [6.986, 7.24, 9.683], [3.976, 4.634, 11.386], [9.416, 6.224, 5.279], [9.2, 7.764, 5.774], [9.623, 3.5, 9.934], [2.372, 4.84, 11.345], [2.244, 9.25, 13.461], [0.051, 8.519, 11.114], [1.386, 8.619, 10.168], [8.571, 9.499, 8.727], [10.389, 3.931, 8.575], [6.17, 7.705, 11.012], [8.33, 1.529, 9.037], [6.894, 3.231, 10.358], [2.08, 7.154, 10.112], [7.894, 10.28, 13.389], [9.216, 4.729, 5.933], [3.746, 9.859, 6.399], [6.428, 7.874, 8.26], [5.076, 3.48, 5.771], [2.205, 9.547, 5.859], [0.645, 10.102, 5.703], [0.906, 2.618, 6.034], [0.977, 9.071, 8.67], [0.717, 1.18, 5.231], [4.571, 4.475, 9.876], [3.995, 2.358, 6.3], [5.842, 6.102, 6.338], [2.51, 2.918, 5.908], [4.596, 0.791, 8.682], [4.485, 1.13, 10.245], [0.59, 2.769, 7.654], [10.373, 3.712, 5.357], [2.316, 9.759, 10.812], [10.183, 8.895, 5.008], [6.4, 6.791, 13.784], [6.011, 1.325, 12.412], [4.632, 5.893, 12.145], [9.47, 4.382, 21.989], [5.792, 0.348, 18.152], [7.677, 4.574, 17.574], [0.69, 0.533, 12.666], [0.721, 0.247, 22.282], [5.97, 8.155, 23.379], [2.466, 2.909, 23.382], [5.97, 9.629, 21.99], [2.459, 0.302, 18.124], [9.657, 1.638, 19.733], [5.969, 1.657, 21.797], [2.459, 5.291, 18.675], [4.24, 8.242, 20.028], [4.218, 1.612, 23.754], [0.719, 1.617, 23.754], [6.182, 3.259, 18.339], [5.876, 1.712, 19.6], [9.469, 2.911, 23.382], [2.471, 9.632, 21.996], [9.371, 7.107, 19.634], [5.966, 2.907, 23.381], [7.679, 5.765, 20.152], [0.719, 6.865, 23.755], [9.472, 8.16, 23.383], [4.2, 9.554, 18.526], [2.47, 1.659, 21.796], [4.181, 0.44, 20.114], [4.219, 0.245, 22.281], [4.217, 5.494, 22.275], [2.078, 2.091, 16.02], [5.972, 6.905, 21.792], [4.376, 5.694, 20.108], [7.715, 1.612, 23.753], [0.774, 9.402, 18.16], [0.35, 3.344, 16.598], [2.52, 1.783, 19.564], [7.72, 6.862, 23.748], [0.718, 5.498, 22.279], [6.044, 7.052, 19.685], [0.715, 4.059, 23.808], [7.745, 0.857, 20.046], [0.232, 1.116, 15.543], [4.168, 2.968, 19.883], [4.218, 4.053, 23.803], [0.613, 4.605, 18.315], [0.56, 5.722, 20.139], [9.475, 1.661, 21.798], [2.47, 8.158, 23.381], [2.644, 8.146, 18.069], [8.083, 0.536, 15.943], [4.763, 8.565, 12.965], [0.777, 8.181, 19.777], [7.718, 4.055, 23.804], [5.75, 8.275, 17.929], [9.472, 9.632, 21.995], [3.053, 0.523, 15.309], [5.99, 5.723, 18.021], [5.968, 4.379, 21.989], [2.488, 6.987, 19.756], [7.656, 8.31, 19.732], [4.221, 6.86, 23.748], [2.468, 6.909, 21.795], [9.48, 6.911, 21.796], [0.813, 2.924, 19.503], [7.718, 5.494, 22.277], [8.932, 2.966, 18.354], [2.466, 4.381, 21.993], [7.719, 0.244, 22.282], [4.221, 9.302, 23.806], [7.718, 9.304, 23.807], [0.722, 9.307, 23.812], [4.309, 4.436, 18.427], [0.304, 9.754, 14.421], [2.07, 6.606, 14.387], [0.895, 4.852, 14.732], [1.043, 5.89, 16.65], [2.963, 2.914, 17.673], [7.166, 8.735, 15.67], [8.428, 6.698, 14.319], [1.22, 8.849, 16.208], [9.752, 0.547, 17.996], [2.373, 7.15, 16.083], [0.755, 0.423, 20.132], [4.03, 9.753, 14.342], [5.668, 0.15, 14.75], [2.31, 3.346, 14.655], [9.508, 8.415, 17.997], [9.343, 5.599, 18.186], [9.44, 5.212, 14.071], [3.845, 5.959, 16.578], [4.033, 8.446, 15.673], [9.307, 1.999, 16.572], [8.105, 3.266, 16.013], [7.598, 5.934, 16.01], [7.637, 9.525, 17.875], [5.718, 7.005, 16.123]]}, "run_times": ["melt and quench of 2 cells with the learned potential PET-MAD, 64 runs (168 atoms): 2,389 to 7,216 s each on 4 vCPUs (AMD EPYC, Intel Xeon).", "r²SCAN relaxation, 128 runs (168 atoms): 129 to 948 s each on 16 vCPUs (AMD EPYC, Intel Xeon).", "HSE06 single point, 4 runs (168 atoms): 418 to 875 s each on 16 vCPUs (AMD EPYC, Intel Xeon)."]}